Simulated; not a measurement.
{"film": "amorphous InGaZnO₄ (cooled at 270 K/ps)", "defect": "one H in an oxygen vacancy", "method": "Plane-wave PAW DFT in VASP 6.6.1, with the potentials In_d, Ga_d_GW, Zn, O and H, at 450 eV, in a periodic amorphous cell of about 72 metal atoms, made self-consistent at the one k-point (¼, ¼, ¼). Each run begins with a rough one in PBEsol, which in a charged cell gives a BRMIX warning, as it starts from neutral atoms. Every run is a single point at a structure that r²SCAN relaxed in our DFT code, in a cell that a learned potential had quenched. A defect's structure is a minimum from a search about one site. It needn't be the lowest there, nor its charge the stable one. The cell has one defect for about 100 O, and a uniform background cancels any charge. Its O are matched to the perfect film's by the least movement, which also names any vacant site, and a distance from the defect is from the nearest of that site and its H. r²SCAN and LAK are meta-GGAs, and HSE06 is a screened hybrid. A shift is a core electron's binding energy, as XPS sees it, less its element's mean in the perfect cell. An initial-state shift has no hole, and is that of the depth of r²SCAN's 1s level, for the metals too. A shift with the hole comes from the cost in total energy of taking an electron from one atom's O 1s, In 3d, Ga 2p or Zn 2p shell and out of the cell, while the valence electrons relax, without spin, and the atoms and the other core electrons are held. That cost less the 1s level's depth is set against its mean over eight O, or two atoms of that metal, drawn at random from the perfect cell, and the difference is added to the initial-state shift. A defect's cell is aligned with the perfect one on the levels of the half of the atoms that lie furthest from the defect. The atoms described are any hydroxyl's O, the nearest metal to any H on metal and, where electrons are trapped, the nearby metal or pair of metals whose spheres gain most s electrons in r²SCAN. Beside an H, those must also match the metals that hold the electrons in our DFT code. If that leaves no O or no metal, the most changed one is added, which is that within 4 Å whose 1s level the defect moves most, up or down. In, Ga and Zn count as bonded to O within 2.65, 2.35 and 2.5 Å, and to H within 2.45, 2.2 and 2.25, and H to O within 1.3.", "film's_making": "The film is modelled by 8 cubic, periodic and stoichiometric cells of 168 atoms, with no surface and no hydrogen of their own. A learned potential cooled each from a melt, at 270 K/ps from 1,900 to 700 K, at no pressure. r²SCAN relaxed the cells to zero pressure, though a cube keeps a shear stress of about 1 GPa, and aged them: it put a vacancy (neutral, and +2) or a proton at each O, or a hydride beside each metal atom, relaxed, undid that and relaxed again, and kept any form that was over 0.04 eV lower with no O–O or metal–metal bond. A wider search can still find lower ones. A sputtered or ALD film isn't made so, and its structure may differ.", "known_errors": "An initial-state shift can have the wrong sign beside a defect: in our first 450 or so defects, r²SCAN's hole added 0.4 to 1.0 eV at a hydroxyl, and took 0.3 to 1.0 eV from a metal with trapped electrons, 0.2 ± 0.1 from a hydride's metal and 0.1 ± 0.2 from an O beside a vacancy. Beside a charged defect that was alone, with no free carriers, the shifts would be roughly 0.2 eV higher for each positive charge and lower for each negative one, which can be 100% of them, and that isn't added. The few drawn atoms leave the zero of the shifts with a hole unsure by about 0.04 eV, or 8% of a shift of 0.5 eV. In five defects' cells, a cutoff of 600 eV or four k-points moved r²SCAN's shifts by at most 0.01 eV, or 2% of their mean size. Between gases, such shifts were within about 5% of those of PySCF with all electrons, though each metal had only two or three gases. No larger cell was tried, and no second code has repeated a film.", "lab_check": "Against hydroxyls' measured O 1s shifts in eight crystalline hydroxides and oxyhydroxides, r²SCAN's were 14% (0.16 eV) off on average, mostly too small, which passes our bar of 25%. LAK's and HSE06's were 12% off. In amorphous InGaZnO₄, ZnGa₂O₄ and ZnAl₂O₄, seven separations of O 1s from a metal's line, less the same in that metal's own oxide, were 92% (0.23 eV) off in r²SCAN, which misses that bar, though the sources themselves scatter by 0.1 to 0.3 eV. The shifts of metal–metal bonds in GaSe and InSe had the right sign and were 33% too small, but are too few for a test. No shift at a vacancy or a hydride was checked.", "series": "XPS shifts: single H atoms in oxygen vacancies in amorphous InGaZnO₄ (cooled at 270 K/ps)", "cell": {"name": "cell 1, site 88", "atoms_with_no_defect": "In24 Ga24 Zn24 O96", "side_Å": 13.06, "film's_density_g/cm³": 5.75}, "charge": "+1", "hydrogen_is": "H on metal", "metals_about_the_vacant_site_in_the_perfect_film": "In2Ga", "atoms_within_4_Å_of_the_defect_or_described_below,_by_their_numbers_in_this_cell,_xyz_in_Å": "the vacant site: 0.42 0.20 0.47; H 167: 0.00 0.00 0.00; Ga 41: -0.93 -1.09 0.65; In 1: 0.12 2.07 1.33; O 133: 1.80 1.03 2.13; In 6: 2.90 0.54 0.45; O 88: -0.18 -1.92 2.05; O 153: 1.43 2.66 -0.16; O 115: -1.61 2.27 0.13; O 164: -0.37 1.26 -2.46; O 138: 2.62 -1.53 0.24; O 163: -2.36 -0.23 1.56; O 81: -2.06 -2.13 -0.34; Ga 24: -2.01 1.57 -1.59; O 123: 2.87 0.89 -1.60; O 75: -3.00 0.07 -1.74; In 18: 1.57 -2.88 1.65; In 5: 1.50 2.28 -2.23; Ga 42: 0.05 -0.05 -3.69; O 148: -1.14 2.56 2.95; O 127: 1.53 -1.04 -3.29; Ga 30: 2.24 0.28 3.79; Zn 68: -2.71 1.57 2.26; O 159: 2.20 -1.51 3.51; In 22: -3.81 -0.88 0.03", "atoms": [{"line": "O 1s of atom 133", "is": "the most changed O within 4 Å", "neighbours_(and_how_many_O_each_metal_has)": "Ga at 1.87 Å (4 O), In at 2.07 Å (5 O), In at 2.14 Å (5 O)", "from_the_defect_Å": 2.31, "in_the_perfect_film": "Ga at 1.86 Å (4 O), In at 2.15 Å (6 O), In at 2.35 Å (6 O), In at 2.45 Å (6 O)", "moved_from_there_Å": 0.62, "initial-state_shift_in_r²SCAN_eV": 0.58, "of_which_the_change_from_the_perfect_film_eV": 0.37, "shift_with_the_hole_eV": {"r²SCAN": 0.53, "LAK": 0.56, "HSE06": 0.56}}, {"line": "Ga 2p of atom 41", "is": "the nearest metal to an H on metal", "neighbours": "O at 1.80, 1.83 and 1.90 Å; H at 1.58 Å; nearest metal In at 2.95 Å", "from_the_defect_Å": 1.58, "in_the_perfect_film": "O at 1.80, 1.81, 1.84 and 1.91 Å; nearest metal In at 3.00 Å", "moved_from_there_Å": 0.13, "initial-state_shift_in_r²SCAN_eV": 0.24, "of_which_the_change_from_the_perfect_film_eV": 0.37, "shift_with_the_hole_eV": {"r²SCAN": 0.12, "LAK": 0.12, "HSE06": 0.09}}], "other_atoms_within_4_Å": {"columns": "the atom (and its neighbours), its distance from the defect in Å, its initial-state shift in r²SCAN, and the change in that from the perfect film, in eV", "rows": ["In 1 (5 O, was 6 O) 2.09 0.54 0.52", "In 6 (5 O, was 6 O) 2.50 0.11 0.35", "O 88 (InGaZn) 2.71 -0.07 0.19", "O 153 (In3Ga) 2.74 0.24 0.26", "O 115 (InGa2Zn) 2.78 0.34 0.20", "O 164 (InGa2) 2.79 0.91 0.08", "O 138 (In2Ga) 2.80 -0.16 0.15", "O 163 (InGa2Zn) 2.84 0.60 0.02", "O 81 (In2Ga) 2.99 -0.06 -0.03", "Ga 24 (4 O) 3.01 0.08 0.06", "O 123 (In3) 3.28 -0.32 0.27", "O 75 (InGa2) 3.47 -0.17 0.06", "In 18 (6 O) 3.49 -0.24 0.01", "In 5 (5 O) 3.52 0.09 0.11", "Ga 42 (4 O) 3.69 0.62 0.02", "O 148 (InGaZn2) 3.76 0.69 0.06", "O 127 (In2Ga) 3.78 0.00 0.07", "Ga 30 (4 O) 3.78 0.39 0.19", "Zn 68 (5 O) 3.87 0.29 0.03", "O 159 (InGa2) 3.91 0.05 -0.04", "In 22 (6 O) 3.91 0.01 -0.03"]}, "initial-state_shifts_in_r²SCAN_of_the_cell's_95_O": {"mean_change_from_the_perfect_film_of_the_13_within_4_Å_eV": 0.13, "greatest_eV": {"here": 1.08, "at_the_same_sites_in_the_perfect_film": 0.82}, "number_over_+0.8_eV": {"here": 2, "at_the_same_sites_in_the_perfect_film": 1}}, "rough_addition_to_the_shifts_beside_the_defect_if_it_were_alone,_with_no_background_or_free_carriers,_as_a_point_charge_in_the_film's_calculated_static_permittivity_eV": 0.21, "mean_seconds_for_one_hole_on_16_vCPUs,_with_the_last_two_starting_from_r²SCAN's_orbitals": {"the start in PBEsol": 311, "r²SCAN": 526, "LAK": 606, "HSE06": 3378}, "run_times": ["r²SCAN ground state, with core levels and field gradients, in VASP, 2 runs (168 atoms): 623 to 793 s each on 16 vCPUs (AMD EPYC).", "single points with a core hole in r²SCAN, then LAK, then HSE06, in VASP, 2 runs (168 atoms): 4,440 to 5,207 s each on 16 vCPUs (AMD EPYC).", "LAK ground state, with core levels and field gradients, in VASP (168 atoms): 769 s on 16 vCPUs (AMD EPYC).", "HSE06 ground state, with core levels and field gradients, in VASP (168 atoms): 3,236 s on 16 vCPUs (AMD EPYC)."]}